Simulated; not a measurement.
{"formula": "Nb2O5", "space_group": "I4/mmm", "property": "phonon spectrum", "method": {"name": "harmonic phonons by finite displacements in r²SCAN", "program": "Our DFT code for the forces and phonopy 4.13 for the interpolation, with our own scripts for the force constants and sums", "known_error": "In our tests of r²SCAN, 11 of 136 crystals with a measured structure had an imaginary mode, and in 7 crystals whose lowest mode was at 20i to 73i cm⁻¹, VASP's lay within 9 cm⁻¹ of it."}, "notes": ["The force constants are from frozen waves at 4 distinct wavevectors, on a superlattice that is at least 7 Å across. One 10.5 Å across wasn't run, since it might have passed our limits on one calculation's memory, time or number of runs.", "The LO–TO splitting is from Born charges and ε∞ found by perturbation theory in our DFT code with r²SCAN.", "The zone's boundary is listed only where a wave doubles the cell.", "The dispersion's lines are in the reciprocal axes of the conventional cell, and run from Γ up to the wave that doubles the primitive cell. A point with * is interpolated, which is least sure for the lowest branches, and can make a real mode imaginary. At ζ = 0 the longitudinal modes have their shift for that direction. On a superlattice under 10 Å across, a low mode with * can be off by half or more, as one was in our test of HfVGe. Only the lowest and the highest modes are listed, and … stands for the rest.", "A negative frequency is an imaginary one.", "Wavevectors q are in the reciprocal axes of the conventional cell. After ≡ comes the shortest equivalent one.", "The remaining notes are on the crystal's structure and ground state.", "A real form can lie above another if it is made at high pressure or temperature. DFT can also misrank two forms, as r²SCAN puts rutile above anatase, and hcp Co above bcc.", "The gap in r²SCAN is typically 20 to 30% too narrow, by our tests."], "caution": "Some of these results are doubtful; see the notes after them.", "structure": {"cell": {"a": 20.457, "c": 3.802}, "sites": [["Nb", "8i", 0.1313, 0, 0], ["Nb", "8i", 0.4003, 0, 0], ["Nb", "16l", 0.1351, 0.2662, 0], ["O", "8h", 0.0698, 0.0698, 0], ["O", "8h", 0.2061, 0.2061, 0], ["O", "8j", 0.0665, 0.5, 0], ["O", "8j", 0.3554, 0.5, 0], ["O", "16l", 0.0693, 0.2099, 0], ["O", "16l", 0.0687, 0.3475, 0], ["O", "16l", 0.2104, 0.3513, 0]], "relaxed_in": "r²SCAN", "starting_structure": "a calculated one from the Materials Project"}, "values": {"has_imaginary_modes": true, "most_imaginary_frequency_cm-1": -85, "most_imaginary_at": "Γ", "highest_frequency_cm-1": 1021, "optical_frequencies_at_gamma_cm-1": [-85, -80, -80, -79, 49, 56, 56, 56, 59, 64, 67, 67, 67, 81, 82, 106, 109, 109, 117, 120, 120, 120, 128, 134, 134, 140, 140, 140, 146, 150, 158, 162, 162, 164, 164, 169, 171, 171, 181, 183, 183, 186, 188, 197, 201, 201, 208, 211, 212, 212, 213, 217, 217, 221, 224, 224, 228, 228, 238, 238, 242, 245, 246, 253, 258, 259, 259, 262, 262, 264, 264, 264, 265, 265, 265, 267, 269, 272, 272, 273, 273, 273, 276, 276, 277, 280, 280, 280, 280, 282, 287, 290, 290, 309, 310, 310, 318, 319, 319, 339, 340, 342, 342, 364, 366, 366, 370, 374, 376, 385, 385, 400, 424, 431, 434, 434, 437, 448, 448, 448, 453, 453, 459, 461, 464, 464, 469, 470, 478, 478, 478, 478, 500, 515, 539, 581, 581, 597, 597, 606, 606, 660, 682, 688, 688, 694, 779, 779, 798, 812, 812, 821, 827, 925, 934, 934, 947, 994, 994, 996, 1002, 1008, 1015, 1015, 1017], "frequencies_at_zone_boundary_cm-1": {"q = (1/2, 1/2, 0)": [-83, -81, -79, -79, 33, 33, 35, 39, 62, 67, 71, 73, 75, 77, 79, 82, 93, 93, 93, 103, 105, 106, 110, 115, 124, 128, 129, 131, 135, 138, 142, 143, 146, 155, 156, 158, 158, 160, 163, 171, 174, 182, 185, 194, 195, 197, 199, 203, 204, 204, 209, 209, 211, 220, 221, 222, 223, 227, 228, 233, 236, 238, 243, 247, 248, 253, 253, 256, 257, 257, 259, 261, 262, 262, 264, 264, 265, 265, 267, 268, 269, 271, 271, 272, 273, 276, 277, 278, 279, 280, 281, 283, 284, 288, 298, 301, 311, 316, 318, 319, 330, 332, 332, 347, 348, 348, 353, 365, 372, 374, 382, 384, 384, 387, 403, 427, 427, 431, 434, 435, 448, 448, 448, 451, 453, 456, 461, 464, 464, 468, 469, 476, 478, 478, 500, 506, 515, 539, 581, 581, 597, 597, 606, 606, 660, 687, 687, 695, 698, 770, 802, 808, 815, 817, 854, 899, 932, 942, 950, 983, 998, 999, 999, 1002, 1008, 1009, 1016, 1019], "q = (0, 0, 1) ≡ (1, 0, 0)": [-82, -80, -80, -80, 51, 53, 53, 54, 70, 72, 76, 76, 79, 82, 84, 84, 94, 94, 102, 104, 111, 111, 113, 113, 116, 122, 124, 124, 128, 134, 134, 140, 140, 146, 148, 150, 154, 161, 161, 168, 181, 182, 182, 197, 197, 203, 203, 207, 208, 208, 211, 211, 213, 215, 218, 221, 232, 234, 235, 241, 241, 244, 247, 250, 250, 251, 252, 252, 252, 256, 258, 263, 263, 263, 263, 263, 263, 265, 265, 268, 268, 268, 269, 271, 276, 276, 278, 278, 278, 278, 286, 286, 290, 290, 296, 298, 308, 319, 321, 326, 326, 329, 336, 336, 338, 358, 358, 360, 366, 374, 374, 385, 385, 388, 400, 414, 414, 431, 432, 444, 444, 448, 448, 450, 455, 456, 461, 464, 464, 468, 468, 470, 478, 478, 500, 507, 515, 539, 581, 581, 597, 597, 606, 606, 660, 690, 694, 694, 704, 804, 807, 807, 814, 835, 835, 874, 926, 949, 949, 994, 996, 996, 1000, 1007, 1008, 1008, 1009, 1021], "q = (1/2, 0, 1/2)": [58, 70, 71, 72, 74, 76, 80, 81, 89, 90, 96, 97, 103, 117, 118, 123, 127, 129, 130, 131, 135, 136, 140, 144, 147, 151, 158, 160, 163, 166, 166, 172, 175, 177, 183, 187, 188, 188, 192, 196, 201, 201, 201, 203, 204, 207, 215, 215, 217, 218, 221, 221, 222, 227, 228, 228, 256, 258, 258, 260, 266, 266, 267, 283, 294, 295, 297, 301, 304, 305, 306, 309, 309, 310, 310, 311, 315, 316, 318, 321, 322, 323, 327, 330, 334, 336, 336, 340, 342, 346, 347, 348, 351, 352, 356, 357, 360, 361, 361, 362, 363, 363, 370, 373, 373, 374, 384, 385, 386, 388, 390, 392, 393, 396, 398, 399, 401, 402, 404, 405, 408, 408, 436, 436, 450, 454, 454, 460, 511, 551, 552, 552, 553, 581, 581, 587, 669, 669, 676, 677, 705, 708, 709, 719, 732, 739, 740, 741, 798, 800, 802, 804, 846, 859, 864, 882, 917, 931, 934, 944, 956, 960, 962, 965, 984, 1002, 1002, 1017]}, "dispersion_cm-1": {"(ζ, 0, 0)": {"ζ = 0": [-85, -80, -80, -79, 0, 0, 0, 49, 56, 56, 56, 59, 64, 67, 67, 67, 81, 82, 106, "…", 1001, 1008, 1015, 1015, 1017], "ζ = 1/2*": [-84, -80, -80, -79, 27, 40, 55, 56, 57, 58, 66, 70, 71, 74, 74, "…", 1002, 1004, 1004, 1013, 1013, 1019], "ζ = 1": [-82, -80, -80, -80, 51, 53, 53, 54, 70, 72, 76, 76, 79, 82, 84, 84, 94, 94, 102, "…", 1000, 1007, 1008, 1008, 1009, 1021]}, "(ζ, ζ, 0)": {"ζ = 0": [-85, -80, -80, -79, 0, 0, 0, 49, 56, 56, 56, 59, 64, 67, 67, 67, 81, 82, 106, "…", 1001, 1008, 1015, 1015, 1017], "ζ = 1/4*": [-84, -80, -80, -79, 17, 19, 46, 48, 51, 59, 62, 69, 69, 70, 71, "…", 1004, 1006, 1013, 1016, 1018], "ζ = 1/2": [-83, -81, -79, -79, 33, 33, 35, 39, 62, 67, 71, 73, 75, 77, 79, "…", 1002, 1008, 1009, 1016, 1019]}, "(0, 0, ζ)": {"ζ = 0": [-80, -80, -79, 0, 0, 0, 49, 54, 56, 56, 59, 63, 64, 67, 67, 67, 81, 82, 106, 109, 109, "…", 996, 1001, 1008, 1015, 1015, 1017], "ζ = 1/2*": [57, 70, 70, 72, 73, 77, 82, 82, 85, 93, 93, 99, 103, 118, 118, 123, 128, 128, 131, 131, "…", 960, 960, 967, 985, 1002, 1002, 1017], "ζ = 1": [-82, -80, -80, -80, 51, 53, 53, 54, 70, 72, 76, 76, 79, 82, 84, 84, 94, 94, 102, "…", 1000, 1007, 1008, 1008, 1009, 1021]}}, "density_of_states": {"bin_width_cm-1": 100, "percent_of_modes": [7, 19, 21, 23, 7, 5, 4, 3, 4, 6, 1], "percent_imaginary": 0.3}, "mean_frequency_cm-1": null, "zero_point_energy_meV_per_atom": null, "vibrational_entropy_J_per_K_mol_atoms": null, "isochoric_heat_capacity_J_per_K_mol_atoms": null}, "measured": ["Measured on Nb2O5 (H, P2/m): highest zone-centre phonon 995 cm⁻¹ (298 K)."], "ground_state": {"method": "r²SCAN", "program": "our DFT code", "energy_above_hull_meV_per_atom": 16, "magnetic_order": "none"}, "notes_on_the_results": {"notes": ["There are imaginary modes at 3 of the 4 wavevectors that were calculated. The lowest calculated mode is 85i cm⁻¹ at Γ. It has 81% of its kinetic energy on Nb and 19% on O, and moves the atoms mostly along c. Nb moves furthest. So the crystal would distort at 0 K, unless zero-point motion prevents it. Heat can make such a structure stable, which harmonic phonons can't show.", "The optical frequencies at Γ are without the shift of the longitudinal modes, which takes none above the highest.", "The sums over the modes don't count as values, since they need every mode to be real. With every imaginary mode, which is 0.3% of all, taken as a real one of the same size, the sums over the zone give a mean frequency of 374 cm⁻¹, a zero-point energy of 69.6 meV per atom, and at 298 K an entropy of 19.5 and a heat capacity of 18.8 J/(K·mol of atoms).", "The remaining notes are on the crystal's structure and ground state.", "The crystal lies 16 meV per atom above another structure of this formula, a measured one (COD 1528678) in space group C2/c."]}, "run_times": {"this_property": ["Our DFT code, r²SCAN single point, 116 runs: from 24 s (56 atoms, 40 k-points) to 3.3 min (112 atoms, 20 k-points) on 16 vCPUs, summing to 2.9 h.", "Our DFT code, r²SCAN DFPT permittivity and Born charges with their ground state (56 atoms, 20 k-points, further k-points of its own for the field's response): 78 s on 16 vCPUs (AMD EPYC).", "phonopy, phonon spectrum and thermal properties from given force constants (56 atoms): 20 s on 4 vCPUs (AMD EPYC).", "phonopy, phonon density of states from given force constants (56 atoms): 7 s on 4 vCPUs (AMD EPYC).", "phonopy, phonon dispersion from given force constants (56 atoms): 2 s on 4 vCPUs (AMD EPYC).", "Together these used 47 vCPU-hours."]}}